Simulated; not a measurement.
{"material": "amorphous SiO₂/largely crystalline HfO₂ with an oxide layer of Yb", "family": "dipole layers between amorphous silica and largely crystalline hafnia", "design": {"dopant": "Yb", "codopant": null, "share": 50}, "added_cations_1e14_per_cm2": {"Yb": 7.26}, "method": "Learned potentials made this structure. NEP89 quenched the two films, and PET-MAD relaxed them, and then, with every mass set to 25 u, melted the middle of the stack at 5000 K, held it at 3200 K for 4.5 ps, cooled it to 1400 K in 9 ps and then to 100 K, and relaxed it. r²SCAN in VASP at 420 eV (PAW, Γ point, dipole correction) then relaxed it for up to 12 steps, towards 0.12 eV/Å. Atoms tagged 0 stayed where the potentials put them, and those tagged 2 moved as one body. A threshold shift is the vacuum step of a blank, which is the same stack with a layer of HfO₂, less this stack's. The learned potential is poor for open 4f shells, so it melted Lu in place of Yb, and only the DFT relaxation tells the two apart. There Yb is trivalent, with its 4f electrons held in the core, so their levels are left out of the gap. Our DFT code has no PAW file of Eu, Gd or Yb with 4f in the core, so VASP calculated these cells. The undoped ones are our DFT code's.", "check_against_measurements": "This method missed its check: for six elements, differences between mean shifts were 0.32 V off, where 0.25 was allowed and predicting no change gives 0.44. That supports a large change's direction, and not its size. The other quantities are unchecked. No measured shift was compared for Yb.", "limits": "There is no silicon channel, gate metal or fixed charge, and the layer was put at the interface by hand. The potentials have no explicit long-range electrostatics. PET-MAD's energies favour large dipoles more than r²SCAN's do, so it probably exaggerates differences between layers. The slab's free faces can set its gap. The melt's height is fixed by an assumed volume for each oxide, which the added thickness mostly repeats.", "note": "This is one small glass. Its step scatters from glass to glass by 0.6 to 1.2 V, depending on the layer, so only the mean of many is a prediction. A state's shares are of its weight inside VASP's PAW spheres, and another division would give other shares.", "zero_of_the_shifts": "The blank only adds HfO₂ to HfO₂, which should shift nothing, yet its vacuum step lies 0.26 ± 0.05 V from that of the stack with no layer, for an unknown cause. So the zero of these shifts is unsure by about that much, and those from the blank were mostly more negative than the measured ones.", "threshold_shift_of_all_cells_V": {"mean": -0.272, "standard_error": 0.088, "cells": 127, "mean_from_the_stack_with_no_layer": -0.004}, "r2SCAN": {"vacuum_step_hafnia_less_silica_eV": -0.703, "slab_gap_eV": 4.359, "highest_filled_state_shares": {"O": 0.95, "Si": 0.0, "Hf": 0.05, "Yb": 0.0}, "lowest_empty_state_shares": {"O": 0.42, "Si": 0.13, "Hf": 0.12, "Yb": 0.32}, "threshold_shift_V": -0.987, "largest_force_left_eV_per_angstrom": 1.089, "dopants": {"Yb": {"effective_coordination_number": 4.85, "oxygen_bond_angstrom": 2.175, "share_of_its_oxygens_on_Si": 0.45, "share_of_its_oxygens_on_Hf": 0.48}}, "Si_O_Si_bridges": 41, "oxygens_on_one_Si": 13, "O_O_bonds": 0}, "structure_from_the_learned_potentials": {"cell_angstrom": [10.5, 10.5, 29.0], "elements": "O O O O O O O O O Si O O Si Si O Si Si Si O O O O O O O Si O O O O O Si O O O O O O O O O O Si Si Si O Si O O O Si O O O Si Si O O Si Si Si O Si O Si Si O O Si O Si Si O Hf O O O O O O O Hf Hf O O O Hf Hf O Hf O O O Hf Hf O Hf O O O Hf O O O O O O Hf O O O O Hf O O Hf O Hf Hf O O O O Hf O Hf O O O O O Hf O Hf Hf O Hf Hf O Hf O Hf O O O O O Yb Yb O O O O O O Yb O O Yb Yb Yb Yb O Yb", "tags": "10010001001010111010110111011000110111100011001000000010111011111011000022212112122111212112221111111212121121222111112212211211122222122122212211111111111111111111", "positions_angstrom": [[2.815, 1.774, 10.452], [7.977, 2.748, 6.872], [0.426, 9.484, 7.454], [9.113, 0.964, 11.76], [2.584, 2.646, 5.744], [4.185, 0.449, 6.205], [9.515, 9.741, 5.267], [1.653, 5.656, 9.9], [2.039, 4.202, 7.77], [7.746, 1.691, 8.067], [10.132, 9.13, 12.219], [6.371, 1.012, 7.61], [2.183, 0.661, 9.477], [0.568, 9.525, 5.828], [5.571, 4.344, 13.78], [5.179, 4.629, 9.491], [1.428, 5.124, 11.406], [9.56, 9.828, 8.242], [5.467, 0.468, 10.177], [1.297, 8.131, 5.33], [8.444, 5.993, 10.254], [3.124, 9.832, 9.57], [8.597, 4.931, 5.63], [10.484, 5.694, 11.937], [7.433, 2.149, 9.58], [2.407, 2.347, 11.926], [0.085, 3.268, 6.242], [9.716, 3.54, 17.385], [5.213, 4.987, 11.094], [8.351, 9.051, 7.486], [9.152, 0.88, 8.072], [5.559, 10.349, 6.863], [3.793, 3.088, 12.471], [8.277, 4.317, 12.404], [2.138, 6.81, 7.506], [0.773, 0.321, 10.209], [9.318, 9.433, 9.794], [6.126, 2.57, 11.748], [2.216, 1.314, 13.105], [9.245, 4.48, 8.214], [2.243, 1.184, 7.896], [7.773, 6.522, 7.581], [8.843, 5.683, 11.828], [4.97, 8.563, 12.176], [9.147, 3.828, 6.706], [1.614, 5.299, 5.447], [5.194, 3.903, 12.31], [8.038, 7.598, 5.244], [1.598, 0.23, 5.494], [6.657, 4.666, 8.841], [1.607, 3.85, 6.252], [4.051, 5.562, 8.764], [10.165, 6.702, 6.61], [6.602, 9.758, 5.723], [5.938, 2.004, 10.194], [1.216, 6.734, 6.171], [4.321, 9.92, 12.491], [0.906, 1.988, 16.314], [4.721, 9.636, 9.603], [2.69, 1.112, 6.327], [10.142, 2.976, 15.844], [1.311, 3.504, 11.576], [9.51, 8.233, 13.424], [5.137, 8.363, 10.586], [9.945, 10.283, 11.066], [8.066, 5.465, 8.762], [4.904, 3.013, 9.442], [8.496, 6.993, 12.826], [8.619, 6.443, 6.208], [5.19, 9.317, 8.095], [2.451, 5.576, 8.518], [8.099, 9.102, 5.874], [5.592, 3.994, 21.938], [4.122, 7.494, 23.326], [2.826, 2.247, 23.7], [4.415, 7.697, 17.833], [5.269, 9.244, 23.751], [9.51, 5.54, 19.628], [6.972, 4.064, 18.08], [8.121, 3.996, 21.748], [9.878, 7.485, 18.066], [6.708, 5.744, 22.229], [1.458, 2.247, 22.226], [9.821, 0.426, 18.068], [7.0, 5.723, 20.082], [2.81, 6.047, 15.436], [1.459, 9.246, 22.223], [0.582, 5.77, 18.429], [0.02, 2.244, 23.752], [3.274, 0.502, 19.714], [5.831, 5.94, 16.156], [2.827, 9.249, 23.698], [2.826, 5.75, 23.699], [4.122, 0.494, 23.328], [8.205, 3.927, 19.636], [1.732, 2.336, 20.141], [3.141, 4.022, 19.586], [4.355, 0.405, 17.822], [4.281, 5.795, 19.714], [4.407, 4.138, 17.789], [5.807, 9.254, 18.176], [2.872, 7.496, 21.741], [1.873, 0.672, 18.313], [5.267, 5.743, 23.751], [4.346, 9.264, 19.823], [8.076, 5.747, 23.705], [6.955, 2.194, 20.037], [2.658, 0.774, 16.382], [0.342, 3.997, 21.939], [1.89, 7.332, 18.057], [0.343, 7.496, 21.938], [0.02, 9.246, 23.751], [9.373, 7.496, 23.331], [3.842, 2.281, 15.643], [1.762, 9.193, 20.007], [5.782, 5.763, 18.217], [7.018, 7.481, 18.183], [0.498, 9.218, 18.354], [4.121, 3.993, 23.329], [8.122, 0.496, 21.746], [9.477, 9.22, 19.875], [8.078, 2.248, 23.706], [8.124, 7.495, 21.747], [0.48, 2.211, 18.46], [9.468, 2.302, 19.8], [6.709, 2.246, 22.231], [6.978, 9.326, 19.972], [4.246, 2.293, 19.74], [1.719, 5.797, 20.09], [2.872, 0.496, 21.742], [5.594, 0.496, 21.939], [9.375, 0.494, 23.33], [0.343, 0.496, 21.935], [1.457, 5.747, 22.225], [3.217, 7.546, 19.623], [5.269, 2.245, 23.756], [6.71, 9.245, 22.228], [8.359, 0.465, 19.577], [5.596, 7.495, 21.938], [9.372, 3.995, 23.332], [8.078, 9.248, 23.704], [8.412, 7.47, 19.61], [2.869, 3.996, 21.744], [0.019, 5.746, 23.753], [8.422, 8.968, 14.422], [5.487, 7.571, 13.258], [0.112, 4.211, 14.961], [4.374, 1.034, 13.848], [5.682, 2.28, 18.188], [1.653, 4.031, 18.195], [6.29, 9.077, 16.137], [7.095, 0.516, 17.862], [3.606, 9.992, 15.225], [2.448, 5.69, 12.485], [8.994, 2.057, 15.113], [4.297, 4.499, 15.538], [1.458, 9.451, 16.568], [0.178, 7.593, 14.304], [6.776, 7.436, 14.906], [1.151, 5.802, 14.146], [3.011, 8.054, 16.162], [8.108, 2.297, 13.036], [6.575, 1.138, 14.202], [7.732, 0.171, 15.618]]}, "structure_after_r2SCAN": {"cell_angstrom": [10.5, 10.5, 29.0], "elements": "O O O O O O O O O Si O O Si Si O Si Si Si O O O O O O O Si O O O O O Si O O O O O O O O O O Si Si Si O Si O O O Si O O O Si Si O O Si Si Si O Si O Si Si O O Si O Si Si O Hf O O O O O O O Hf Hf O O O Hf Hf O Hf O O O Hf Hf O Hf O O O Hf O O O O O O Hf O O O O Hf O O Hf O Hf Hf O O O O Hf O Hf O O O O O Hf O Hf Hf O Hf Hf O Hf O Hf O O O O O Yb Yb O O O O O O Yb O O Yb Yb Yb Yb O Yb", "tags": "10010001001010111010110111011000110111100011001000000010111011111011000022212112122111212112221111111212121121222111112212211211122222122122212211111111111111111111", "positions_angstrom": [[2.817, 1.59, 10.619], [7.977, 2.748, 6.872], [0.426, 9.484, 7.454], [9.077, 1.082, 11.612], [2.584, 2.646, 5.744], [4.185, 0.449, 6.205], [9.515, 9.741, 5.267], [1.655, 5.613, 9.895], [2.039, 4.202, 7.77], [7.746, 1.691, 8.067], [10.232, 9.337, 12.189], [6.371, 1.012, 7.61], [2.18, 0.634, 9.468], [0.568, 9.525, 5.828], [5.623, 4.18, 13.702], [5.167, 4.615, 9.454], [1.46, 4.999, 11.363], [9.56, 9.828, 8.242], [5.422, 0.469, 10.096], [1.297, 8.131, 5.33], [8.492, 6.085, 10.208], [3.09, 9.773, 9.542], [8.597, 4.931, 5.63], [10.554, 5.649, 11.89], [7.403, 2.169, 9.561], [2.351, 2.261, 12.035], [0.085, 3.268, 6.242], [9.441, 3.777, 17.285], [5.162, 4.943, 11.06], [8.351, 9.051, 7.486], [9.152, 0.88, 8.072], [5.559, 10.349, 6.863], [3.781, 2.981, 12.462], [8.237, 4.496, 12.321], [2.138, 6.81, 7.506], [0.711, 0.368, 10.073], [9.279, 9.436, 9.793], [6.084, 2.544, 11.658], [2.053, 1.444, 13.403], [9.245, 4.48, 8.214], [2.243, 1.184, 7.896], [7.773, 6.522, 7.581], [8.912, 5.822, 11.785], [5.289, 8.636, 12.159], [9.147, 3.828, 6.706], [1.614, 5.299, 5.447], [5.156, 3.842, 12.244], [8.038, 7.598, 5.244], [1.598, 0.23, 5.494], [6.657, 4.666, 8.841], [1.607, 3.85, 6.252], [4.051, 5.562, 8.764], [10.165, 6.702, 6.61], [6.602, 9.758, 5.723], [5.886, 1.99, 10.108], [1.216, 6.734, 6.171], [4.68, 10.012, 12.512], [0.642, 2.506, 15.865], [4.694, 9.612, 9.589], [2.69, 1.112, 6.327], [9.794, 3.458, 15.681], [1.262, 3.385, 11.55], [9.704, 8.417, 13.41], [5.192, 8.381, 10.571], [9.917, 10.378, 10.986], [8.066, 5.465, 8.762], [4.849, 3.003, 9.36], [8.778, 7.148, 12.781], [8.619, 6.443, 6.208], [5.19, 9.317, 8.095], [2.451, 5.576, 8.518], [8.099, 9.102, 5.874], [5.476, 4.212, 21.458], [4.006, 7.712, 22.845], [2.71, 2.465, 23.22], [4.281, 7.959, 17.402], [5.152, 9.462, 23.271], [9.38, 5.811, 19.171], [6.83, 4.276, 17.676], [8.005, 4.213, 21.268], [9.724, 7.711, 17.559], [6.592, 5.962, 21.749], [1.342, 2.465, 21.745], [9.708, 0.673, 17.566], [6.886, 5.986, 19.608], [2.695, 6.175, 15.29], [1.343, 9.464, 21.743], [0.439, 6.02, 17.986], [-0.096, 2.462, 23.272], [3.162, 0.722, 19.2], [5.675, 6.078, 15.814], [2.711, 9.467, 23.218], [2.709, 5.968, 23.219], [4.006, 0.712, 22.848], [8.152, 4.104, 19.146], [1.64, 2.492, 19.676], [3.022, 4.255, 19.14], [4.462, 0.58, 17.617], [4.129, 6.04, 19.272], [4.268, 4.355, 17.416], [5.65, 9.5, 17.795], [2.756, 7.714, 21.261], [1.888, 1.025, 17.634], [5.151, 5.961, 23.271], [4.204, 9.442, 19.482], [7.96, 5.965, 23.224], [6.88, 2.431, 19.597], [2.138, 1.068, 15.542], [0.226, 4.214, 21.459], [1.702, 7.658, 17.611], [0.227, 7.714, 21.458], [-0.096, 9.464, 23.271], [9.257, 7.713, 22.851], [3.784, 2.367, 15.498], [1.637, 9.524, 19.483], [5.658, 5.954, 17.845], [6.983, 7.6, 17.557], [0.336, 9.425, 17.873], [4.005, 4.211, 22.849], [8.006, 0.714, 21.266], [9.362, 9.44, 19.361], [7.962, 2.465, 23.226], [8.007, 7.712, 21.266], [0.409, 2.42, 18.067], [9.405, 2.445, 19.438], [6.593, 2.464, 21.751], [6.878, 9.455, 19.497], [4.113, 2.545, 19.318], [1.587, 6.062, 19.615], [2.756, 0.714, 21.262], [5.478, 0.714, 21.459], [9.258, 0.712, 22.849], [0.227, 0.714, 21.455], [1.341, 5.965, 21.745], [3.089, 7.797, 19.165], [5.152, 2.462, 23.275], [6.594, 9.463, 21.748], [8.267, 0.706, 19.161], [5.48, 7.712, 21.458], [9.256, 4.213, 22.852], [7.961, 9.466, 23.224], [8.268, 7.682, 19.115], [2.753, 4.214, 21.264], [-0.097, 5.964, 23.273], [8.658, 9.084, 14.47], [5.925, 7.65, 13.166], [-0.416, 4.902, 15.066], [4.713, 1.091, 13.918], [5.515, 2.473, 17.757], [1.484, 4.268, 17.794], [6.282, 9.45, 15.829], [7.054, 0.781, 17.516], [3.497, 10.162, 15.003], [2.527, 5.479, 12.446], [8.78, 2.484, 14.898], [4.188, 4.657, 15.254], [1.12, 9.776, 16.011], [0.529, 7.878, 14.17], [6.925, 7.659, 15.084], [1.108, 5.943, 13.979], [2.715, 8.304, 15.732], [8.06, 2.457, 12.838], [6.761, 1.161, 14.005], [7.94, 0.402, 15.554]]}, "run_times": ["melt and quench of 2 cells with the learned potential PET-MAD, 64 runs (164 atoms): 2,050 to 5,884 s each on 4 vCPUs (AMD EPYC, Intel Xeon).", "r²SCAN relaxation in VASP, 128 runs (164 atoms): 921 to 14,231 s each on 16 vCPUs (AMD EPYC, Intel Xeon).", "HSE06 single point in VASP, 4 runs (164 atoms): 1,206 to 1,840 s each on 16 vCPUs (AMD EPYC)."]}